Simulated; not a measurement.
{"formula": "C2H6ClNO4S2", "space_group": "P2_1/c", "property": "relaxed structure and formation energy", "method": {"name": "r²SCAN+rVV10", "program": "dft", "known_error": "On molecular and organic crystals with hydrogen in our tests, none with a Hubbard U, it put 14 formation energies 0.1 eV per atom below their measured enthalpies, and made volumes 5% too small, on average. Its competing phases and elements may have used any of our builds. Put on one zero, their energies agreed within 0.13 meV per atom in nine of ten, but about one magnetic run in fifty ended in another state."}, "notes": ["The hull is built from a list of measured and predicted phases of these elements, in the same method. Most of those were relaxed by a learned potential and then loosely by DFT, which in a few left the potential's cell as it was.", "The formation energy leaves out zero-point energy, which matters with so much hydrogen.", "The cohesive energy is relative to free atoms, and not to free molecules.", "An organic compound can lie far above the hull and still keep, since its bonds change only over high barriers.", "The groups are judged by their atoms' distances, and leave out bonds to metals.", "A label such as C1 counts that element's sites, in the structure's order.", "The formation energy is relative to graphite, H₂ molecules, O₂ molecules, N₂ molecules, orthorhombic S₈ and Cl₂ molecules.", "Our list of phases has no other structure of this formula, so none was compared.", "In a crystal of molecules, the gap in r²SCAN+rVV10 was typically 35 to 45% narrower than by G₀W₀ in our tests."], "values": {"formation_energy_eV_per_atom": -0.48, "energy_above_hull_meV_per_atom": 374, "cohesive_energy_eV_per_atom": 3.8, "band_gap_eV": 4.11, "gap_is_direct": true, "least_direct_gap_eV": 4.11, "density_g_per_cm3": 1.94, "volume_Å3_per_atom": 11.09, "magnetic_order": "none", "covalent_groups_of_non_metals_per_formula_unit": {"C2H6ClNO4S2": 1}, "dimensions_of_bonding": 0, "is_polar": false, "nearest_neighbours_Å": {"C–H": 1.09, "O–S": 1.43, "N–S": 1.71, "N–Cl": 1.72}, "neighbours": {"C1 and C2": "3 H at 1.09 Å and 1 S at 1.75 to 1.76 Å", "H1, H2, H3, H4, H5 and H6": "1 C at 1.09 Å", "O1, O2, O3 and O4": "1 S at 1.43 to 1.44 Å", "N": "2 S at 1.71 and 1.75 Å and 1 Cl at 1.72 Å", "S1 and S2": "2 O at 1.43 to 1.44 Å (120° apart), 1 N at 1.71 to 1.75 Å and 1 C at 1.75 to 1.76 Å", "Cl": "1 N at 1.72 Å"}, "lowest_mixture_of_other_formulas": [{"formula": "NH4Cl", "space_group": "P-43m", "share_of_atoms": 0.375, "formation_energy_eV_per_atom": -0.706, "structure_is_from": "the Materials Project"}, {"formula": "CO2", "space_group": "Pa-3", "share_of_atoms": 0.281, "formation_energy_eV_per_atom": -1.384, "structure_is_from": "the Materials Project"}, {"formula": "H2O", "space_group": "R-3", "share_of_atoms": 0.188, "formation_energy_eV_per_atom": -1.067, "structure_is_from": "the Materials Project"}, {"formula": "S", "share_of_atoms": 0.125}, {"formula": "C", "share_of_atoms": 0.031}], "energy_above_that_mixture_meV_per_atom": 374}, "measured": ["Measured at 173 K: a = 7.831 Å, b = 10.024 Å, c = 12.099 Å and β = 128.01° (Moers et al., Acta Crystallographica C, 1997; COD 2006488). The relaxed volume is 5.1% smaller. In the measured cell, the relaxed fractional coordinates put every atom but H within 0.12 Å of its measured place, and every H within 0.25 Å. A measured place of H is often rough, above all where it was found with X-rays, which hardly see H and put it too near the atom that it is bonded to.", "Measured: volume 11.69 Å³/atom (173 K, diffraction)."], "structure": {"cell": {"a": 7.655, "b": 10.019, "c": 11.675, "beta": 127.56}, "sites": [["C", "4e", 0.0195, 0.124, 0.3228], ["C", "4e", 0.371, 0.0284, 0.1098], ["H", "4e", 0.0334, 0.5271, 0.2304], ["H", "4e", 0.1189, 0.6911, 0.217], ["H", "4e", 0.1227, 0.116, 0.44], ["H", "4e", 0.2222, 0.0868, 0.0381], ["H", "4e", 0.379, 0.5556, 0.5539], ["H", "4e", 0.5183, 0.0897, 0.161], ["O", "4e", 0.0471, 0.2072, 0.1219], ["O", "4e", 0.1454, 0.588, 0.6834], ["O", "4e", 0.2721, 0.1764, 0.8585], ["O", "4e", 0.45, 0.1242, 0.6613], ["N", "4e", 0.3919, 0.092, 0.3476], ["S", "4e", 0.173, 0.2037, 0.2766], ["S", "4e", 0.3628, 0.54, 0.7446], ["Cl", "4e", 0.3503, 0.6633, 0.0501]], "relaxed_in": "r²SCAN+rVV10", "before_relaxation": {"source": "a measured one from the Crystallography Open Database", "space_group": "P2_1/c", "cell": {"a": 7.831, "b": 10.024, "c": 12.099, "beta": 128.01}, "sites": [["C", "4e", 0.0302, 0.1261, 0.327], ["C", "4e", 0.368, 0.0371, 0.1145], ["H", "4e", 0.0176, 0.5385, 0.2185], ["H", "4e", 0.0965, 0.6799, 0.2034], ["H", "4e", 0.1234, 0.1147, 0.429], ["H", "4e", 0.2369, 0.0903, 0.0501], ["H", "4e", 0.375, 0.5346, 0.5623], ["H", "4e", 0.4961, 0.0944, 0.1583], ["O", "4e", 0.0484, 0.2119, 0.1309], ["O", "4e", 0.1501, 0.5827, 0.6843], ["O", "4e", 0.273, 0.1737, 0.8596], ["O", "4e", 0.4536, 0.1144, 0.6642], ["N", "4e", 0.388, 0.0978, 0.3443], ["S", "4e", 0.1756, 0.2072, 0.2801], ["S", "4e", 0.3612, 0.5321, 0.7445], ["Cl", "4e", 0.3581, 0.6671, 0.0517]]}}, "notes_on_the_results": {"notes": ["DFT reaches this structure both by itself and after a learned potential has taken the relaxation's first steps. No distortion of lower symmetry was looked for, except any that an order of spins or orbitals brings, so the crystal may be unstable against one.", "Its volume ends 5% smaller than in the measured structure from which it began. The calculation leaves out thermal and zero-point expansion.", "The strongest bonds, judged by their lengths, form separate C₂H₆O₄NS₂Cl groups, and the shortest contact between those is H–O at 2.25 Å. Between atoms other than H it is O–Cl at 2.74 Å.", "No moments survive from a start with parallel spins.", "The band gap is direct, at the zone-boundary point k = (0.5, 0, 0). Here k is in the reciprocal axes of the conventional cell."]}, "run_times": {"relaxation_and_ground_state": ["The learned potential PET-MAD, first guess at the structure, which DFT may not use (64 atoms): 17 s on 4 vCPUs (Intel Xeon).", "r²SCAN+rVV10 single point, 2 runs (64 atoms, 16 k-points, spin-polarised): 3 s each on one H100 GPU.", "r²SCAN+rVV10 relaxation, 3 runs (64 atoms): from 8 s (12 k-points, 3 steps) to 35 s (16 k-points, 12 steps) on 16 vCPUs (AMD EPYC), summing to 60 s.", "r²SCAN+rVV10 relaxation (64 atoms, 60 k-points, 2 steps): 4 s on one H100 GPU.", "r²SCAN+rVV10 single point with band energies (64 atoms, 16 k-points, bands at 61 k-points): 4 s on one H100 GPU.", "r²SCAN+rVV10 single point with band energies, 2 runs (64 atoms, 16 k-points): 12 s (bands at 20 k-points) and 16 s (bands at 31 k-points) on 16 vCPUs (AMD EPYC).", "Together these used 25 vCPU-minutes and 14 s of an H100."]}}